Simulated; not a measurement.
{"formula": "Ba2Pt6InGa", "space_group": "R-3m", "property": "optical response and colour of a metal", "method": {"name": "r²SCAN", "program": "dft", "known_error": "In our tests on 21 metals, its reflectance near 633 nm missed the measured one by 4 percentage points in the median, but by 19 to 28 in copper, TiN and AuAl₂, and in an earlier test by 38 in VN."}, "notes": ["The spectrum is that of independent particles, without local fields or spin–orbit coupling. The free electrons' damping isn't calculated, but taken as 0.1 eV. The transitions between bands are smeared by 0.1 eV, and their lifetimes, which would smooth peaks and dips, are left out.", "A reflectance is a flat surface's at normal incidence, and the colour is that of its mirror reflection in daylight. They and ε are means over polarisations. The film is free-standing and has that mean ε, and the sunlight is AM1.5G. The sphere is far smaller than the wavelength, and a value for a range is a mean over photon energy. The dip is the lowest clear local minimum from 390 to 750 nm, and its place is only rough.", "The lowest plasmon is taken as the first energy at which ε₁ rises through zero with an ε₂ under 2, or under 5 if that zero is sharp. The strongest peak of energy loss can lie far higher. Over 8 eV ε₁ often grazes zero, so the plasmon can be many eV wide, and another zero could have counted. Its energy hasn't been tested against measurement."], "values": {"unscreened_plasma_energy_of_free_electrons_eV": 2.37, "least_unscreened_plasma_energy_over_polarisations_eV": 1.21, "polarisation_of_plasmon_and_onset": "across c", "lowest_plasmon_eV": 10.16, "interband_onset_eV": null, "reflectance_percent": {"450 nm": 52, "550 nm": 50, "633 nm": 54, "650 nm": 55}, "permittivity_at_633_nm": {"ε1": -2.3, "ε2": 16}, "dip_in_reflectance": {"wavelength_nm": 580, "reflectance_percent": 48}, "interband_ε2": {"0.5 eV": 49, "0.75 eV": 34, "1 eV": 37, "1.25 eV": 27, "1.5 eV": 27, "2 eV": 15, "3 eV": 11, "5 eV": 5.2}, "plasmonic_quality_−ε1/ε2_at_633_nm": 0.15, "colour_CIELAB": {"L*": 76, "a*": 1, "b*": -2, "C*": 2}, "sunlight_absorbed_by_an_opaque_piece_percent": 44, "daylight_through_a_10_nm_film_percent": 29, "width_of_hyperbolic_range_eV": 0.0, "absorption_of_a_small_sphere_in_water_um2_per_um3": {"400 to 700 nm": 17, "700 to 1350 nm": 4.7}, "mean_interband_ε2_from_800_to_2500_nm": 33}, "structure": {"cell": {"a": 6.827, "c": 17.171}, "sites": [["Ba", "6c", 0, 0, 0.2921], ["Pt", "18h", 0.1325, 0.8675, 0.1265], ["In", "3a", 0, 0, 0], ["Ga", "3b", 0, 0, 0.5]], "relaxed_in": "r²SCAN", "starting_structure": "a calculated one from the Alexandria database"}, "ground_state": {"method": "r²SCAN", "program": "dft", "energy_above_hull_meV_per_atom": 73, "magnetic_order": "none"}, "notes_on_the_results": {"notes": ["The free electrons' plasma energy is 2.37 eV (2.8 across c and 1.2 along c). The plasmon is given for light polarised across c, where the crystal conducts best. That polarisation's ε₁ first rises through zero at 0.87 eV, but with an ε₂ of 41 that is too damped to count as a plasmon. The lowest zero that is sharp, or has little loss, is the plasmon at 10.16 eV.", "For light polarised across c, the ε₂ of the transitions between bands is already over 1 at 0.3 eV, the lowest energy that is looked at, so no onset is given. A clear window, in which it stays under 1 just above the plasmon, is looked for only where the plasmon lies under 5 eV.", "At 633 nm, by axis, ε is −6.5 + 17i across c and 6.2 + 13i along c. Depending on the polarisation, it reflects 60% across c and 42% along c, a contrast of 18 points.", "The absorption of a small sphere of it in water has no strong, clear peak between 0.5 and 5 eV, but rises to 73 μm² per μm³ by 5 eV. The sphere's plasmon needs ε₁ near −3.5 and a small ε₂.", "From 1.35 eV to 3.59 eV, ε₁ is negative for one polarisation and positive for another, and that is the widest of several such stretches. But to count as hyperbolic it has to be larger in size than ε₂ in both, and no such range is 0.05 eV wide. Within that stretch it comes nearest at 2.59 eV, where ε is −5.9 + 14i across c and 7.5 + 17i along c.", "The remaining notes are on the crystal's structure and ground state.", "The crystal's relaxation began in space group C2/m with 10 atoms in the primitive cell, and ended within 0.03 Å of the higher symmetry of space group R-3m."]}, "run_times": {"this_property": ["r²SCAN single point with independent-particle optics (10 atoms, 294 k-points, 184 bands, k·p interpolation between the k-points): 2.1 min on 16 vCPUs (Intel Xeon)."]}}